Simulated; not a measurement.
{"material": "amorphous Hf₀.₆Zr₀.₄O₂ on 4H-SiC", "family": "amorphous insulators on GaN and silicon carbide", "design": {"channel": "4H-SiC", "host": "Hf", "guest": "Zr", "share": 0.4, "nitrogen": 0}, "what": "one periodic stack of amorphous Hf₀.₆Zr₀.₄O₂ and 4H-SiC(0001), with two interfaces", "formula": "Hf18Zr12C120H24O72Si120", "method": "Quenched from the melt with the learned potential PET-MAD, and partly relaxed in r²SCAN with the channel's inner planes held. The barriers use this stack's line-up, HSE06 edges for the channel, and dielectric-dependent PBE0 edges for the vibrating glass. The channel is two mirrored halves, whose backs are capped with hydrogen and face each other across a gap.", "check_against_measurements": {"summary": "Barriers for holes were compared with 18 photoemission values from three groups, mostly of simple oxides on GaN. A change of insulator within one group's values was 0.63 eV off, against 1.03 eV for predicting no change, but among the metal oxides alone it was hardly better than predicting no change. Barriers for electrons failed the same check (1.6 eV off, no better than no change), and oxynitrides, the interface's own dipole and the other properties are unchecked.", "properties": {"barrier for holes": {"bar": "missed, with an error in a change of 0.63 eV, where 0.5 was allowed and predicting no change gives 1.03", "least_change_taken_as_resolved": "0.65 eV"}}, "failed": {"barrier for electrons": "an error in a change of 1.63 eV, against a bar of 0.50 and 1.60 for predicting no change"}}, "known_limit": "Against 12 measured cases on GaN and SiC, ten of this method's conduction edges were within about 0.8 eV, as often high as low. MgO's was about 3 eV too low, and that of an oxide of Al and Ti 1.5 eV too high. So a change in the barrier for electrons between insulators was no better than predicting none.", "caveats": ["By our own rule, a cell is partly crystallised if its cations' strongest Bragg peak is over half a perfect crystal's. Glassy ones have 0.15 to 0.4 of it, and some lie between.", "The hybrid's gaps of these glasses can miss those of real films by about 2 eV either way. Silica's is 9.9 eV against a measured 8.9 (Afanas'ev and Stesmans, 2000), and MgO's barriers on GaN are 2.3 eV for holes and 0.1 for electrons, against a measured 1.2 and 2.8 (Supardan and colleagues, 2019)."], "against_photoemission": "This very pair wasn't compared. In the check's HfO₂ on 4H-SiC, the insulator's conduction edge over the channel's valence edge is 0.23 eV above one group's measured value, and the barrier for holes is 0.57 eV above one group's measured value. This design may miss by another amount.", "quench_ps": 13.8, "partly_crystallised": false, "strongest_bragg_peak_of_the_cations": 0.213, "barriers_ev": {"electrons": 0.623, "holes": 2.037}, "r2scan_gap_at_one_k_point_ev": 2.949, "largest_force_left_ev_angstrom": 0.044, "structure_from_learned_potential": {"lattice_angstrom": [[9.228, 5.328, 0.0], [-9.228, 5.328, 0.0], [0.0, 0.0, 43.587]], "sites_fractional": [["Si", 0.9988, 0.4998, 0.63], ["Si", 0.1623, 0.8299, 0.6297], ["Si", 0.0008, 0.001, 0.6277], ["Si", 0.1639, 0.3334, 0.6289], ["Si", 0.3304, 0.6681, 0.6281], ["Si", 0.3287, 0.167, 0.6303], ["Si", 0.5, 0.5037, 0.6295], ["Si", 0.6643, 0.8361, 0.629], ["Si", 0.4936, 0.0027, 0.6281], ["Si", 0.6647, 0.336, 0.6298], ["Si", 0.8311, 0.6672, 0.6273], ["Si", 0.8281, 0.1652, 0.6296], ["C", 0.1625, 0.6655, 0.6143], ["C", 0.3265, 0.9993, 0.6149], ["C", 0.1658, 0.1681, 0.6141], ["C", 0.332, 0.5008, 0.615], ["C", 0.4977, 0.8362, 0.6143], ["C", 0.4974, 0.3337, 0.6154], ["C", 0.6656, 0.6697, 0.6142], ["C", 0.833, 0.0016, 0.6148], ["C", 0.6636, 0.1687, 0.6148], ["C", 0.832, 0.4998, 0.6149], ["C", 0.9989, 0.8332, 0.6142], ["C", 0.9959, 0.3326, 0.6151], ["Si", 0.1656, 0.6664, 0.5711], ["Si", 0.3318, 0.9997, 0.5713], ["Si", 0.1669, 0.1671, 0.571], ["Si", 0.3332, 0.5, 0.5713], ["Si", 0.4996, 0.8339, 0.571], ["Si", 0.4994, 0.3331, 0.5716], ["Si", 0.6663, 0.6673, 0.571], ["Si", 0.8333, 0.0005, 0.5712], ["Si", 0.6663, 0.1673, 0.5712], ["Si", 0.8331, 0.4995, 0.5712], ["Si", 0.0001, 0.8333, 0.5709], ["Si", 0.9991, 0.3332, 0.5714], ["C", 0.1667, 0.5, 0.5566], ["C", 0.3333, 0.8333, 0.5566], ["C", 0.1667, 1.0, 0.5566], ["C", 0.3333, 0.3333, 0.5566], ["C", 0.5, 0.6667, 0.5566], ["C", 0.5, 0.1667, 0.5566], ["C", 0.6667, 0.5, 0.5566], ["C", 0.8333, 0.8333, 0.5566], ["C", 0.6667, 1.0, 0.5566], ["C", 0.8333, 0.3333, 0.5566], ["C", 0.0, 0.6667, 0.5566], ["C", 0.0, 0.1667, 0.5566], ["Si", 0.1667, 0.5, 0.5132], ["Si", 0.3333, 0.8333, 0.5132], ["Si", 0.1667, 1.0, 0.5132], ["Si", 0.3333, 0.3333, 0.5132], ["Si", 0.5, 0.6667, 0.5132], ["Si", 0.5, 0.1667, 0.5132], ["Si", 0.6667, 0.5, 0.5132], ["Si", 0.8333, 0.8333, 0.5132], ["Si", 0.6667, 1.0, 0.5132], ["Si", 0.8333, 0.3333, 0.5132], ["Si", 0.0, 0.6667, 0.5132], ["Si", 0.0, 0.1667, 0.5132], ["C", 0.1667, 0.6667, 0.4987], ["C", 0.3333, 0.0, 0.4987], ["C", 0.1667, 0.1667, 0.4987], ["C", 0.3333, 0.5, 0.4987], ["C", 0.5, 0.8333, 0.4987], ["C", 0.5, 0.3333, 0.4987], ["C", 0.6667, 0.6667, 0.4987], ["C", 0.8333, 0.0, 0.4987], ["C", 0.6667, 0.1667, 0.4987], ["C", 0.8333, 0.5, 0.4987], ["C", 0.0, 0.8333, 0.4987], ["C", 0.0, 0.3333, 0.4987], ["Si", 0.1667, 0.6667, 0.4554], ["Si", 0.3333, 0.0, 0.4554], ["Si", 0.1667, 0.1667, 0.4554], ["Si", 0.3333, 0.5, 0.4554], ["Si", 0.5, 0.8333, 0.4554], ["Si", 0.5, 0.3333, 0.4554], ["Si", 0.6667, 0.6667, 0.4554], ["Si", 0.8333, 0.0, 0.4554], ["Si", 0.6667, 0.1667, 0.4554], ["Si", 0.8333, 0.5, 0.4554], ["Si", 0.0, 0.8333, 0.4554], ["Si", 0.0, 0.3333, 0.4554], ["C", 1.0, 0.5, 0.4411], ["C", 0.1667, 0.8333, 0.4411], ["C", 0.0, 0.0, 0.4411], ["C", 0.1667, 0.3333, 0.4411], ["C", 0.3333, 0.6667, 0.4411], ["C", 0.3333, 0.1667, 0.4411], ["C", 0.5, 0.5, 0.4411], ["C", 0.6667, 0.8333, 0.4411], ["C", 0.5, 1.0, 0.4411], ["C", 0.6667, 0.3333, 0.4411], ["C", 0.8333, 0.6667, 0.4411], ["C", 0.8333, 0.1667, 0.4411], ["Si", 1.0, 0.5, 0.3977], ["Si", 0.1667, 0.8333, 0.3977], ["Si", 0.0, 0.0, 0.3977], ["Si", 0.1667, 0.3333, 0.3977], ["Si", 0.3333, 0.6667, 0.3977], ["Si", 0.3333, 0.1667, 0.3977], ["Si", 0.5, 0.5, 0.3977], ["Si", 0.6667, 0.8333, 0.3977], ["Si", 0.5, 1.0, 0.3977], ["Si", 0.6667, 0.3333, 0.3977], ["Si", 0.8333, 0.6667, 0.3977], ["Si", 0.8333, 0.1667, 0.3977], ["C", 0.1667, 0.6667, 0.3832], ["C", 0.3333, 0.0, 0.3832], ["C", 0.1667, 0.1667, 0.3832], ["C", 0.3333, 0.5, 0.3832], ["C", 0.5, 0.8333, 0.3832], ["C", 0.5, 0.3333, 0.3832], ["C", 0.6667, 0.6667, 0.3832], ["C", 0.8333, 0.0, 0.3832], ["C", 0.6667, 0.1667, 0.3832], ["C", 0.8333, 0.5, 0.3832], ["C", 0.0, 0.8333, 0.3832], ["C", 0.0, 0.3333, 0.3832], ["H", 0.1667, 0.6667, 0.3586], ["H", 0.3333, 0.0, 0.3586], ["H", 0.1667, 0.1667, 0.3586], ["H", 0.3333, 0.5, 0.3586], ["H", 0.5, 0.8333, 0.3586], ["H", 0.5, 0.3333, 0.3586], ["H", 0.6667, 0.6667, 0.3586], ["H", 0.8333, 0.0, 0.3586], ["H", 0.6667, 0.1667, 0.3586], ["H", 0.8333, 0.5, 0.3586], ["H", 0.0, 0.8333, 0.3586], ["H", 0.0, 0.3333, 0.3586], ["Si", 0.002, 0.4992, 0.0011], ["Si", 0.1645, 0.829, 0.9992], ["Si", 0.0094, 0.0026, 0.9981], ["Si", 0.1727, 0.3431, 0.0008], ["Si", 0.3389, 0.6708, 0.0009], ["Si", 0.3386, 0.1669, 0.9997], ["Si", 0.5028, 0.5056, 0.9985], ["Si", 0.6705, 0.8342, 0.0004], ["Si", 0.5043, 0.9999, 0.0005], ["Si", 0.6712, 0.3397, 1.0], ["Si", 0.8383, 0.669, 0.0001], ["Si", 0.8413, 0.1704, 0.9982], ["C", 0.1691, 0.6668, 0.0144], ["C", 0.3347, 0.9978, 0.0137], ["C", 0.1727, 0.1719, 0.0131], ["C", 0.3396, 0.5049, 0.0152], ["C", 0.5054, 0.8367, 0.015], ["C", 0.5023, 0.3369, 0.0134], ["C", 0.6702, 0.6676, 0.014], ["C", 0.8394, 0.0023, 0.0127], ["C", 0.6713, 0.1697, 0.0132], ["C", 0.8367, 0.5025, 0.0148], ["C", 0.0029, 0.835, 0.0145], ["C", 0.0025, 0.334, 0.0151], ["Si", 0.1669, 0.6668, 0.0577], ["Si", 0.3332, 0.9993, 0.0575], ["Si", 0.1677, 0.1675, 0.0572], ["Si", 0.3346, 0.5007, 0.058], ["Si", 0.501, 0.8341, 0.0581], ["Si", 0.5, 0.3342, 0.0573], ["Si", 0.6671, 0.6666, 0.0575], ["Si", 0.8348, 0.0006, 0.0569], ["Si", 0.6678, 0.1673, 0.0572], ["Si", 0.8337, 0.5004, 0.0579], ["Si", 0.0004, 0.8337, 0.0576], ["Si", 0.0001, 0.3331, 0.058], ["C", 0.1667, 0.5, 0.0721], ["C", 0.3333, 0.8333, 0.0721], ["C", 0.1667, 1.0, 0.0721], ["C", 0.3333, 0.3333, 0.0721], ["C", 0.5, 0.6667, 0.0721], ["C", 0.5, 0.1667, 0.0721], ["C", 0.6667, 0.5, 0.0721], ["C", 0.8333, 0.8333, 0.0721], ["C", 0.6667, 1.0, 0.0721], ["C", 0.8333, 0.3333, 0.0721], ["C", 0.0, 0.6667, 0.0721], ["C", 0.0, 0.1667, 0.0721], ["Si", 0.1667, 0.5, 0.1155], ["Si", 0.3333, 0.8333, 0.1155], ["Si", 0.1667, 1.0, 0.1155], ["Si", 0.3333, 0.3333, 0.1155], ["Si", 0.5, 0.6667, 0.1155], ["Si", 0.5, 0.1667, 0.1155], ["Si", 0.6667, 0.5, 0.1155], ["Si", 0.8333, 0.8333, 0.1155], ["Si", 0.6667, 1.0, 0.1155], ["Si", 0.8333, 0.3333, 0.1155], ["Si", 0.0, 0.6667, 0.1155], ["Si", 0.0, 0.1667, 0.1155], ["C", 0.1667, 0.6667, 0.13], ["C", 0.3333, 0.0, 0.13], ["C", 0.1667, 0.1667, 0.13], ["C", 0.3333, 0.5, 0.13], ["C", 0.5, 0.8333, 0.13], ["C", 0.5, 0.3333, 0.13], ["C", 0.6667, 0.6667, 0.13], ["C", 0.8333, 0.0, 0.13], ["C", 0.6667, 0.1667, 0.13], ["C", 0.8333, 0.5, 0.13], ["C", 0.0, 0.8333, 0.13], ["C", 0.0, 0.3333, 0.13], ["Si", 0.1667, 0.6667, 0.1733], ["Si", 0.3333, 0.0, 0.1733], ["Si", 0.1667, 0.1667, 0.1733], ["Si", 0.3333, 0.5, 0.1733], ["Si", 0.5, 0.8333, 0.1733], ["Si", 0.5, 0.3333, 0.1733], ["Si", 0.6667, 0.6667, 0.1733], ["Si", 0.8333, 0.0, 0.1733], ["Si", 0.6667, 0.1667, 0.1733], ["Si", 0.8333, 0.5, 0.1733], ["Si", 0.0, 0.8333, 0.1733], ["Si", 0.0, 0.3333, 0.1733], ["C", 1.0, 0.5, 0.1876], ["C", 0.1667, 0.8333, 0.1876], ["C", 0.0, 0.0, 0.1876], ["C", 0.1667, 0.3333, 0.1876], ["C", 0.3333, 0.6667, 0.1876], ["C", 0.3333, 0.1667, 0.1876], ["C", 0.5, 0.5, 0.1876], ["C", 0.6667, 0.8333, 0.1876], ["C", 0.5, 1.0, 0.1876], ["C", 0.6667, 0.3333, 0.1876], ["C", 0.8333, 0.6667, 0.1876], ["C", 0.8333, 0.1667, 0.1876], ["Si", 1.0, 0.5, 0.2311], ["Si", 0.1667, 0.8333, 0.2311], ["Si", 0.0, 0.0, 0.2311], ["Si", 0.1667, 0.3333, 0.2311], ["Si", 0.3333, 0.6667, 0.2311], ["Si", 0.3333, 0.1667, 0.2311], ["Si", 0.5, 0.5, 0.2311], ["Si", 0.6667, 0.8333, 0.2311], ["Si", 0.5, 1.0, 0.2311], ["Si", 0.6667, 0.3333, 0.2311], ["Si", 0.8333, 0.6667, 0.2311], ["Si", 0.8333, 0.1667, 0.2311], ["C", 0.1667, 0.6667, 0.2455], ["C", 0.3333, 0.0, 0.2455], ["C", 0.1667, 0.1667, 0.2455], ["C", 0.3333, 0.5, 0.2455], ["C", 0.5, 0.8333, 0.2455], ["C", 0.5, 0.3333, 0.2455], ["C", 0.6667, 0.6667, 0.2455], ["C", 0.8333, 0.0, 0.2455], ["C", 0.6667, 0.1667, 0.2455], ["C", 0.8333, 0.5, 0.2455], ["C", 0.0, 0.8333, 0.2455], ["C", 0.0, 0.3333, 0.2455], ["H", 0.1667, 0.6667, 0.2701], ["H", 0.3333, 0.0, 0.2701], ["H", 0.1667, 0.1667, 0.2701], ["H", 0.3333, 0.5, 0.2701], ["H", 0.5, 0.8333, 0.2701], ["H", 0.5, 0.3333, 0.2701], ["H", 0.6667, 0.6667, 0.2701], ["H", 0.8333, 0.0, 0.2701], ["H", 0.6667, 0.1667, 0.2701], ["H", 0.8333, 0.5, 0.2701], ["H", 0.0, 0.8333, 0.2701], ["H", 0.0, 0.3333, 0.2701], ["O", 0.5104, 0.3537, 0.7187], ["O", 0.4997, 0.5521, 0.901], ["O", 0.7128, 0.9659, 0.7912], ["Hf", 0.6037, 0.9067, 0.9265], ["Zr", 0.6978, 0.6653, 0.9275], ["O", 0.8294, 0.6239, 0.9049], ["O", 0.9727, 0.9761, 0.7226], ["O", 0.8604, 0.6985, 0.8356], ["O", 0.947, 0.2006, 0.893], ["O", 0.6411, 0.0976, 0.9074], ["O", 0.2865, 0.1785, 0.8509], ["O", 0.9266, 0.3394, 0.8369], ["O", 0.2099, 0.3438, 0.9102], ["Hf", 0.1518, 0.5047, 0.8194], ["O", 0.0468, 0.3149, 0.79], ["O", 0.1788, 0.3772, 0.9639], ["O", 0.6518, 0.1594, 0.7142], ["O", 0.3094, 0.5766, 0.7237], ["Zr", 0.3533, 0.0022, 0.7775], ["Hf", 0.6598, 0.5171, 0.6968], ["O", 0.7901, 0.7014, 0.7229], ["Zr", 0.8596, 0.3335, 0.7003], ["O", 0.5215, 0.4632, 0.8316], ["O", 0.8097, 0.1573, 0.6675], ["O", 0.8829, 0.7589, 0.7796], ["Hf", 0.0127, 0.3323, 0.9306], ["O", 0.4264, 0.7571, 0.9052], ["O", 0.9681, 0.2407, 0.7203], ["Hf", 0.4436, 0.5574, 0.857], ["O", 0.71, 0.0696, 0.8439], ["O", 0.2291, 0.4077, 0.8485], ["Hf", 0.6732, 0.6178, 0.806], ["Hf", 0.3377, 0.5388, 0.9314], ["Hf", 0.7943, 0.2384, 0.8756], ["O", 0.2883, 0.5606, 0.7825], ["O", 0.0828, 0.6154, 0.8514], ["O", 0.3954, 0.1284, 0.9038], ["O", 0.1792, 0.9218, 0.8032], ["O", 0.013, 0.9974, 0.6656], ["O", 0.0432, 0.5031, 0.7304], ["O", 0.6102, 0.7414, 0.8351], ["O", 0.6837, 0.3342, 0.8566], ["O", 0.841, 0.6646, 0.9622], ["O", 0.4861, 0.0149, 0.6658], ["Hf", 0.5451, 0.8875, 0.8252], ["O", 0.1586, 0.5603, 0.9138], ["O", 0.8336, 0.6666, 0.6654], ["O", 0.0002, 0.4966, 0.6685], ["Hf", 0.0922, 0.1739, 0.6991], ["O", 0.3396, 0.0625, 0.7359], ["Hf", 0.8104, 0.8767, 0.7546], ["Zr", 0.1526, 0.4001, 0.7492], ["O", 0.5211, 0.5175, 0.6664], ["O", 0.968, 0.0238, 0.7843], ["O", 0.8589, 0.1821, 0.9606], ["O", 0.5134, 0.0008, 0.9616], ["O", 0.1458, 0.8091, 0.9043], ["O", 0.7224, 0.8405, 0.9067], ["O", 0.4247, 0.859, 0.7852], ["O", 0.9932, 0.4908, 0.9636], ["O", 0.0389, 0.0056, 0.9614], ["Zr", 0.2058, 0.6772, 0.7003], ["O", 0.4075, 0.9425, 0.8549], ["O", 0.0856, 0.0316, 0.8986], ["O", 0.3193, 0.6732, 0.665], ["O", 0.4011, 0.8441, 0.7181], ["O", 0.4849, 0.1457, 0.8063], ["O", 0.6503, 0.881, 0.7311], ["Zr", 0.5396, 0.1765, 0.9362], ["O", 0.3513, 0.1504, 0.9618], ["O", 0.5026, 0.5219, 0.9603], ["O", 0.0756, 0.7553, 0.7267], ["Hf", 0.1335, 0.2024, 0.8739], ["O", 0.3538, 0.6797, 0.964], ["Zr", 0.9787, 0.8225, 0.6956], ["Hf", 0.2591, 0.7479, 0.8777], ["O", 0.2237, 0.277, 0.7322], ["O", 0.6608, 0.8506, 0.6661], ["Hf", 0.6092, 0.9664, 0.6944], ["Hf", 0.4636, 0.1696, 0.7013], ["Zr", 0.182, 0.9955, 0.9308], ["O", 0.1476, 0.8141, 0.6681], ["O", 0.6697, 0.3471, 0.6684], ["Hf", 0.9988, 0.9017, 0.8159], ["O", 0.0156, 0.5633, 0.7941], ["O", 0.878, 0.3958, 0.9094], ["O", 0.981, 0.0612, 0.841], ["O", 0.6643, 0.3457, 0.9623], ["Hf", 0.8879, 0.1333, 0.8113], ["Zr", 0.4488, 0.7271, 0.7525], ["Zr", 0.4565, 0.1632, 0.8514], ["O", 0.794, 0.4586, 0.723], ["Hf", 0.869, 0.5076, 0.8316], ["O", 0.1466, 0.8153, 0.9616], ["Zr", 0.9216, 0.5948, 0.756], ["Zr", 0.9887, 0.6209, 0.9283], ["O", 0.3516, 0.6819, 0.8414], ["O", 0.1531, 0.3198, 0.666], ["O", 0.6036, 0.682, 0.7699], ["O", 0.3231, 0.1629, 0.6681], ["O", 0.6647, 0.8256, 0.9627], ["O", 0.7494, 0.484, 0.7933]]}, "structure_after_r2scan": {"lattice_angstrom": [[9.228, 5.328, 0.0], [-9.228, 5.328, 0.0], [0.0, 0.0, 43.587]], "sites_fractional": [["Si", 0.9979, 0.4971, 0.6298], ["Si", 0.1626, 0.8279, 0.6291], ["Si", 0.9994, 0.9981, 0.6275], ["Si", 0.1626, 0.3303, 0.629], ["Si", 0.3294, 0.6651, 0.6282], ["Si", 0.328, 0.1644, 0.6302], ["Si", 0.4989, 0.5012, 0.6291], ["Si", 0.6634, 0.8341, 0.6289], ["Si", 0.4931, 0.0001, 0.628], ["Si", 0.6638, 0.3332, 0.6292], ["Si", 0.8305, 0.6648, 0.6268], ["Si", 0.8277, 0.1633, 0.6292], ["C", 0.1621, 0.6633, 0.6143], ["C", 0.3267, 0.9976, 0.6147], ["C", 0.1649, 0.1657, 0.6142], ["C", 0.3308, 0.4983, 0.615], ["C", 0.4966, 0.8336, 0.6144], ["C", 0.4965, 0.3315, 0.6153], ["C", 0.6648, 0.6678, 0.6141], ["C", 0.8321, 0.9994, 0.6147], ["C", 0.6628, 0.1662, 0.6146], ["C", 0.8315, 0.4976, 0.6146], ["C", 0.9984, 0.8311, 0.614], ["C", 0.9958, 0.3308, 0.615], ["Si", 0.1654, 0.6658, 0.5711], ["Si", 0.3317, 0.9994, 0.5712], ["Si", 0.1668, 0.1666, 0.5711], ["Si", 0.3329, 0.4994, 0.5714], ["Si", 0.4994, 0.8334, 0.5711], ["Si", 0.4991, 0.3326, 0.5715], ["Si", 0.6662, 0.6671, 0.5709], ["Si", 0.8332, 0.0001, 0.5711], ["Si", 0.6661, 0.1669, 0.5711], ["Si", 0.8332, 0.4991, 0.5711], ["Si", 0.0001, 0.833, 0.5707], ["Si", 0.9991, 0.3329, 0.5714], ["C", 0.1667, 0.5, 0.5566], ["C", 0.3333, 0.8333, 0.5566], ["C", 0.1667, 1.0, 0.5566], ["C", 0.3333, 0.3333, 0.5566], ["C", 0.5, 0.6667, 0.5566], ["C", 0.5, 0.1667, 0.5566], ["C", 0.6667, 0.5, 0.5566], ["C", 0.8333, 0.8333, 0.5566], ["C", 0.6667, 1.0, 0.5566], ["C", 0.8333, 0.3333, 0.5566], ["C", 0.0, 0.6667, 0.5566], ["C", 0.0, 0.1667, 0.5566], ["Si", 0.1667, 0.5, 0.5132], ["Si", 0.3333, 0.8333, 0.5132], ["Si", 0.1667, 1.0, 0.5132], ["Si", 0.3333, 0.3333, 0.5132], ["Si", 0.5, 0.6667, 0.5132], ["Si", 0.5, 0.1667, 0.5132], ["Si", 0.6667, 0.5, 0.5132], ["Si", 0.8333, 0.8333, 0.5132], ["Si", 0.6667, 1.0, 0.5132], ["Si", 0.8333, 0.3333, 0.5132], ["Si", 0.0, 0.6667, 0.5132], ["Si", 0.0, 0.1667, 0.5132], ["C", 0.1667, 0.6667, 0.4987], ["C", 0.3333, 0.0, 0.4987], ["C", 0.1667, 0.1667, 0.4987], ["C", 0.3333, 0.5, 0.4987], ["C", 0.5, 0.8333, 0.4987], ["C", 0.5, 0.3333, 0.4987], ["C", 0.6667, 0.6667, 0.4987], ["C", 0.8333, 0.0, 0.4987], ["C", 0.6667, 0.1667, 0.4987], ["C", 0.8333, 0.5, 0.4987], ["C", 0.0, 0.8333, 0.4987], ["C", 0.0, 0.3333, 0.4987], ["Si", 0.1667, 0.6667, 0.4554], ["Si", 0.3333, 0.0, 0.4554], ["Si", 0.1667, 0.1667, 0.4554], ["Si", 0.3333, 0.5, 0.4554], ["Si", 0.5, 0.8333, 0.4554], ["Si", 0.5, 0.3333, 0.4554], ["Si", 0.6667, 0.6667, 0.4554], ["Si", 0.8333, 0.0, 0.4554], ["Si", 0.6667, 0.1667, 0.4554], ["Si", 0.8333, 0.5, 0.4554], ["Si", 0.0, 0.8333, 0.4554], ["Si", 0.0, 0.3333, 0.4554], ["C", 1.0, 0.5, 0.4411], ["C", 0.1667, 0.8333, 0.4411], ["C", 0.0, 0.0, 0.4411], ["C", 0.1667, 0.3333, 0.4411], ["C", 0.3333, 0.6667, 0.4411], ["C", 0.3333, 0.1667, 0.4411], ["C", 0.5, 0.5, 0.4411], ["C", 0.6667, 0.8333, 0.4411], ["C", 0.5, 1.0, 0.4411], ["C", 0.6667, 0.3333, 0.4411], ["C", 0.8333, 0.6667, 0.4411], ["C", 0.8333, 0.1667, 0.4411], ["Si", 1.0, 0.5, 0.3977], ["Si", 0.1667, 0.8333, 0.3977], ["Si", 0.0, 0.0, 0.3977], ["Si", 0.1667, 0.3333, 0.3977], ["Si", 0.3333, 0.6667, 0.3977], ["Si", 0.3333, 0.1667, 0.3977], ["Si", 0.5, 0.5, 0.3977], ["Si", 0.6667, 0.8333, 0.3977], ["Si", 0.5, 1.0, 0.3977], ["Si", 0.6667, 0.3333, 0.3977], ["Si", 0.8333, 0.6667, 0.3977], ["Si", 0.8333, 0.1667, 0.3977], ["C", 0.1667, 0.6667, 0.3832], ["C", 0.3333, 0.0, 0.3832], ["C", 0.1667, 0.1667, 0.3832], ["C", 0.3333, 0.5, 0.3832], ["C", 0.5, 0.8333, 0.3832], ["C", 0.5, 0.3333, 0.3832], ["C", 0.6667, 0.6667, 0.3832], ["C", 0.8333, 0.0, 0.3832], ["C", 0.6667, 0.1667, 0.3832], ["C", 0.8333, 0.5, 0.3832], ["C", 0.0, 0.8333, 0.3832], ["C", 0.0, 0.3333, 0.3832], ["H", 0.1667, 0.6667, 0.3586], ["H", 0.3333, 0.0, 0.3586], ["H", 0.1667, 0.1667, 0.3586], ["H", 0.3333, 0.5, 0.3586], ["H", 0.5, 0.8333, 0.3586], ["H", 0.5, 0.3333, 0.3586], ["H", 0.6667, 0.6667, 0.3586], ["H", 0.8333, 0.0, 0.3586], ["H", 0.6667, 0.1667, 0.3586], ["H", 0.8333, 0.5, 0.3586], ["H", 0.0, 0.8333, 0.3586], ["H", 0.0, 0.3333, 0.3586], ["Si", 0.0008, 0.4977, 0.0012], ["Si", 0.164, 0.8285, 0.9995], ["Si", 0.0073, 0.0013, 0.9984], ["Si", 0.1709, 0.3412, 0.001], ["Si", 0.3382, 0.6697, 0.0003], ["Si", 0.3366, 0.1653, 0.0], ["Si", 0.5014, 0.5034, 0.9987], ["Si", 0.6695, 0.833, 0.0004], ["Si", 0.5025, 0.9987, 0.0011], ["Si", 0.6699, 0.3379, 0.0003], ["Si", 0.8373, 0.6678, 0.0], ["Si", 0.8395, 0.1687, 0.9987], ["C", 0.1687, 0.6657, 0.0142], ["C", 0.3337, 0.9971, 0.014], ["C", 0.1713, 0.1708, 0.0132], ["C", 0.3382, 0.5036, 0.015], ["C", 0.5042, 0.8352, 0.015], ["C", 0.5011, 0.3354, 0.0136], ["C", 0.6693, 0.6664, 0.0139], ["C", 0.838, 0.0009, 0.0129], ["C", 0.6701, 0.1686, 0.0134], ["C", 0.8358, 0.5016, 0.0148], ["C", 0.0017, 0.8339, 0.0145], ["C", 0.0015, 0.3329, 0.0153], ["Si", 0.167, 0.6665, 0.0576], ["Si", 0.3329, 0.999, 0.0576], ["Si", 0.1674, 0.1674, 0.0572], ["Si", 0.3344, 0.5006, 0.0579], ["Si", 0.5006, 0.8336, 0.058], ["Si", 0.4997, 0.334, 0.0574], ["Si", 0.667, 0.6663, 0.0575], ["Si", 0.8345, 0.0002, 0.057], ["Si", 0.6676, 0.167, 0.0574], ["Si", 0.8336, 0.5003, 0.0579], ["Si", 0.9999, 0.8333, 0.0576], ["Si", 0.9999, 0.3329, 0.058], ["C", 0.1667, 0.5, 0.0721], ["C", 0.3333, 0.8333, 0.0721], ["C", 0.1667, 1.0, 0.0721], ["C", 0.3333, 0.3333, 0.0721], ["C", 0.5, 0.6667, 0.0721], ["C", 0.5, 0.1667, 0.0721], ["C", 0.6667, 0.5, 0.0721], ["C", 0.8333, 0.8333, 0.0721], ["C", 0.6667, 1.0, 0.0721], ["C", 0.8333, 0.3333, 0.0721], ["C", 0.0, 0.6667, 0.0721], ["C", 0.0, 0.1667, 0.0721], ["Si", 0.1667, 0.5, 0.1155], ["Si", 0.3333, 0.8333, 0.1155], ["Si", 0.1667, 1.0, 0.1155], ["Si", 0.3333, 0.3333, 0.1155], ["Si", 0.5, 0.6667, 0.1155], ["Si", 0.5, 0.1667, 0.1155], ["Si", 0.6667, 0.5, 0.1155], ["Si", 0.8333, 0.8333, 0.1155], ["Si", 0.6667, 1.0, 0.1155], ["Si", 0.8333, 0.3333, 0.1155], ["Si", 0.0, 0.6667, 0.1155], ["Si", 0.0, 0.1667, 0.1155], ["C", 0.1667, 0.6667, 0.13], ["C", 0.3333, 0.0, 0.13], ["C", 0.1667, 0.1667, 0.13], ["C", 0.3333, 0.5, 0.13], ["C", 0.5, 0.8333, 0.13], ["C", 0.5, 0.3333, 0.13], ["C", 0.6667, 0.6667, 0.13], ["C", 0.8333, 0.0, 0.13], ["C", 0.6667, 0.1667, 0.13], ["C", 0.8333, 0.5, 0.13], ["C", 0.0, 0.8333, 0.13], ["C", 0.0, 0.3333, 0.13], ["Si", 0.1667, 0.6667, 0.1733], ["Si", 0.3333, 0.0, 0.1733], ["Si", 0.1667, 0.1667, 0.1733], ["Si", 0.3333, 0.5, 0.1733], ["Si", 0.5, 0.8333, 0.1733], ["Si", 0.5, 0.3333, 0.1733], ["Si", 0.6667, 0.6667, 0.1733], ["Si", 0.8333, 0.0, 0.1733], ["Si", 0.6667, 0.1667, 0.1733], ["Si", 0.8333, 0.5, 0.1733], ["Si", 0.0, 0.8333, 0.1733], ["Si", 0.0, 0.3333, 0.1733], ["C", 1.0, 0.5, 0.1876], ["C", 0.1667, 0.8333, 0.1876], ["C", 0.0, 0.0, 0.1876], ["C", 0.1667, 0.3333, 0.1876], ["C", 0.3333, 0.6667, 0.1876], ["C", 0.3333, 0.1667, 0.1876], ["C", 0.5, 0.5, 0.1876], ["C", 0.6667, 0.8333, 0.1876], ["C", 0.5, 1.0, 0.1876], ["C", 0.6667, 0.3333, 0.1876], ["C", 0.8333, 0.6667, 0.1876], ["C", 0.8333, 0.1667, 0.1876], ["Si", 1.0, 0.5, 0.2311], ["Si", 0.1667, 0.8333, 0.2311], ["Si", 0.0, 0.0, 0.2311], ["Si", 0.1667, 0.3333, 0.2311], ["Si", 0.3333, 0.6667, 0.2311], ["Si", 0.3333, 0.1667, 0.2311], ["Si", 0.5, 0.5, 0.2311], ["Si", 0.6667, 0.8333, 0.2311], ["Si", 0.5, 1.0, 0.2311], ["Si", 0.6667, 0.3333, 0.2311], ["Si", 0.8333, 0.6667, 0.2311], ["Si", 0.8333, 0.1667, 0.2311], ["C", 0.1667, 0.6667, 0.2455], ["C", 0.3333, 0.0, 0.2455], ["C", 0.1667, 0.1667, 0.2455], ["C", 0.3333, 0.5, 0.2455], ["C", 0.5, 0.8333, 0.2455], ["C", 0.5, 0.3333, 0.2455], ["C", 0.6667, 0.6667, 0.2455], ["C", 0.8333, 0.0, 0.2455], ["C", 0.6667, 0.1667, 0.2455], ["C", 0.8333, 0.5, 0.2455], ["C", 0.0, 0.8333, 0.2455], ["C", 0.0, 0.3333, 0.2455], ["H", 0.1667, 0.6667, 0.2701], ["H", 0.3333, 0.0, 0.2701], ["H", 0.1667, 0.1667, 0.2701], ["H", 0.3333, 0.5, 0.2701], ["H", 0.5, 0.8333, 0.2701], ["H", 0.5, 0.3333, 0.2701], ["H", 0.6667, 0.6667, 0.2701], ["H", 0.8333, 0.0, 0.2701], ["H", 0.6667, 0.1667, 0.2701], ["H", 0.8333, 0.5, 0.2701], ["H", 0.0, 0.8333, 0.2701], ["H", 0.0, 0.3333, 0.2701], ["O", 0.5076, 0.3469, 0.7179], ["O", 0.492, 0.5433, 0.9005], ["O", 0.671, 0.985, 0.7928], ["Hf", 0.5859, 0.8936, 0.9274], ["Zr", 0.6882, 0.6597, 0.9278], ["O", 0.8112, 0.6079, 0.9048], ["O", 0.9821, 0.9665, 0.7226], ["O", 0.8417, 0.6867, 0.8352], ["O", 0.9397, 0.1943, 0.8934], ["O", 0.6295, 0.0878, 0.9088], ["O", 0.2802, 0.1728, 0.8511], ["O", 0.9059, 0.3242, 0.8369], ["O", 0.2018, 0.3342, 0.9103], ["Hf", 0.1378, 0.4909, 0.8198], ["O", 0.0313, 0.2979, 0.7905], ["O", 0.1754, 0.373, 0.9639], ["O", 0.6497, 0.1524, 0.7136], ["O", 0.3021, 0.5678, 0.7251], ["Zr", 0.3403, 0.991, 0.7787], ["Hf", 0.6571, 0.507, 0.6953], ["O", 0.7907, 0.6924, 0.7208], ["Zr", 0.8576, 0.3245, 0.7002], ["O", 0.5075, 0.4577, 0.8313], ["O", 0.8111, 0.1562, 0.6669], ["O", 0.8789, 0.7444, 0.7783], ["Hf", 0.0068, 0.3252, 0.9313], ["O", 0.415, 0.7421, 0.9045], ["O", 0.9635, 0.2267, 0.7197], ["Hf", 0.4332, 0.5553, 0.8566], ["O", 0.6976, 0.0504, 0.8487], ["O", 0.2186, 0.3978, 0.8489], ["Hf", 0.6584, 0.6068, 0.8056], ["Hf", 0.3321, 0.5281, 0.9314], ["Hf", 0.7828, 0.2265, 0.8772], ["O", 0.2785, 0.5431, 0.7835], ["O", 0.0619, 0.5979, 0.8521], ["O", 0.3861, 0.1192, 0.9047], ["O", 0.1632, 0.9279, 0.8028], ["O", 0.0096, 0.9911, 0.6654], ["O", 0.035, 0.4865, 0.7309], ["O", 0.5904, 0.7358, 0.8321], ["O", 0.6682, 0.3201, 0.8583], ["O", 0.8389, 0.6621, 0.9619], ["O", 0.4845, 0.0096, 0.6657], ["Hf", 0.5219, 0.8897, 0.8263], ["O", 0.1492, 0.5498, 0.9138], ["O", 0.8332, 0.6618, 0.6647], ["O", 0.9985, 0.4917, 0.6684], ["Hf", 0.0923, 0.1674, 0.6989], ["O", 0.3426, 0.0569, 0.7366], ["Hf", 0.8056, 0.8543, 0.7502], ["Zr", 0.1441, 0.386, 0.7506], ["O", 0.5185, 0.5121, 0.666], ["O", 0.9139, 0.9906, 0.7854], ["O", 0.8557, 0.1784, 0.9612], ["O", 0.509, 0.9985, 0.9623], ["O", 0.1263, 0.7937, 0.905], ["O", 0.7073, 0.8319, 0.9067], ["O", 0.3865, 0.8315, 0.7852], ["O", 0.9898, 0.4857, 0.9638], ["O", 0.0339, 0.0039, 0.9615], ["Zr", 0.2009, 0.6627, 0.7004], ["O", 0.3855, 0.9257, 0.8591], ["O", 0.0799, 0.0218, 0.8982], ["O", 0.3179, 0.6668, 0.6651], ["O", 0.398, 0.8339, 0.7176], ["O", 0.4784, 0.1011, 0.8113], ["O", 0.6474, 0.877, 0.7319], ["Zr", 0.5338, 0.1732, 0.9374], ["O", 0.3472, 0.1485, 0.9621], ["O", 0.4993, 0.5167, 0.9602], ["O", 0.0716, 0.7398, 0.7261], ["Hf", 0.1223, 0.1919, 0.8738], ["O", 0.3558, 0.6784, 0.9632], ["Zr", 0.984, 0.815, 0.6941], ["Hf", 0.2382, 0.727, 0.8795], ["O", 0.2199, 0.2682, 0.7328], ["O", 0.6588, 0.847, 0.6661], ["Hf", 0.6022, 0.9564, 0.6947], ["Hf", 0.4617, 0.1621, 0.7014], ["Zr", 0.1734, 0.9883, 0.9318], ["O", 0.1487, 0.8106, 0.6675], ["O", 0.6684, 0.3424, 0.6678], ["Hf", 0.9771, 0.89, 0.816], ["O", 0.0015, 0.5478, 0.7946], ["O", 0.8681, 0.387, 0.9105], ["O", 0.9727, 0.0573, 0.84], ["O", 0.6624, 0.3424, 0.9626], ["Hf", 0.8594, 0.1214, 0.8122], ["Zr", 0.4405, 0.7209, 0.7538], ["Zr", 0.4416, 0.1464, 0.8553], ["O", 0.7887, 0.4483, 0.7228], ["Hf", 0.8511, 0.4933, 0.8323], ["O", 0.1474, 0.816, 0.9619], ["Zr", 0.9142, 0.5817, 0.7562], ["Zr", 0.9715, 0.6083, 0.9288], ["O", 0.331, 0.6703, 0.8418], ["O", 0.1511, 0.3148, 0.6661], ["O", 0.5995, 0.6748, 0.7684], ["O", 0.3217, 0.158, 0.6682], ["O", 0.6625, 0.8228, 0.9627], ["O", 0.7351, 0.4712, 0.7935]]}, "definitions": "The barrier for holes is the channel's valence edge less the insulator's, and that for electrons is the insulator's conduction edge less the channel's. By our own rule, the glass's valence edge passes over one filled level for every 20 anions, which in oxides usually puts it 0.2 to 0.7 eV under the highest, and with nitrogen can put it further. Its conduction edge passes over up to as many empty levels that are spread over fewer than ten atoms.", "run_times": ["r²SCAN and HSE06 on the channel's crystal (8 atoms): 8 s on 16 vCPUs (Intel Xeon).", "melt, quench and vibrations of the glass with PET-MAD, 6 runs (99 atoms): 1,323 to 3,395 s each on 4 vCPUs (AMD EPYC, Intel Xeon).", "r²SCAN relaxation of the glass in the DFT code, 6 runs (99 atoms): 97 to 280 s each on 16 vCPUs (AMD EPYC, Intel Xeon).", "levels of the glass in the DFT code, once with HSE06 and twice with dielectric-dependent PBE0, 6 runs (99 atoms): 339 to 911 s each on 16 vCPUs (AMD EPYC, Intel Xeon).", "melt and quench of the insulator on the channel with PET-MAD, 10 runs (270 atoms): 706 to 2,338 s each on 16 vCPUs (AMD EPYC, Intel Xeon).", "r²SCAN relaxation of the stack in the DFT code, 10 runs (366 atoms): 215 to 580 s each on 16 vCPUs (AMD EPYC, Intel Xeon)."]}